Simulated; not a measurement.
{"formula": "Ca5GaAl2", "space_group": "I4/mcm", "property": "orbital make-up of the electronic states", "method": {"name": "r²SCAN, with Löwdin's projections of the states", "program": "our DFT code", "known_error": "In our tests on 61 crystals, our DFT code and VASP agreed within 0.05 eV on a centre and 1 point on a share nine times in ten, but another choice of orbitals often changes a share by 10 to 60% of itself, and typically moves a centre by 0.1 eV, or by 0.3 for an early metal's d and 0.7 for a metal's p."}, "notes": ["Our DFT code projects the states on free atoms' orbitals, made orthogonal by Löwdin's method, and our own script averages over energy, so counts and shares are approximate.", "A shell's centre is the mean energy of the middle 80% of its filled states, over all its element's atoms, and its marks are the means around their 10% and 90% points. Its count includes its share of the bonds, so a formally empty shell has one too.", "Energies are from the Fermi level, and states are counted down to −17 eV. A shell may have gaps between its marks, so its centre is a mean and needn't be a level. Weight in a distant band can pull a mark far out, and the centre too.", "Densities of states are of both spins, and are converged to about 5%, except beside narrow peaks and in dips. Those at the Fermi level are averaged over about 0.1 eV, so beside a steep edge they take in its tail.", "The rest of the states lies in shells that aren't named, such as most elements' outer s, or in no orbital, as between the atoms. Most metals' empty p shells aren't projected on, so their neighbours' counts and shares take in part of that weight.", "The empty d shell of Ca is projected on for the shares, and not for the counts.", "The d shell of Ca is wide enough to take in part of the neighbours' states, so its weight at the Fermi level can be too high."], "caution": "The crystal's structure or ground state is in some doubt; see the notes after the results.", "structure": {"cell": {"a": 8.07, "c": 14.97}, "sites": [["Ca", "4c", 0, 0, 0], ["Ca", "16l", 0.1768, 0.6768, 0.1461], ["Ga", "4a", 0, 0, 0.25], ["Al", "8h", 0.3889, 0.8889, 0]], "relaxed_in": "r²SCAN", "starting_structure": "a calculated one from the Alexandria database"}, "values": {"filled_shells": {"Ga 4s": {"electrons_per_atom": 1.7, "centre_eV": -5.59, "lower_mark_eV": -6.0, "upper_mark_eV": -3.6}, "Ga 4p": {"electrons_per_atom": 3.5, "centre_eV": -0.91, "lower_mark_eV": -2.2, "upper_mark_eV": -0.2}, "Al 3p": {"electrons_per_atom": 3.2, "centre_eV": -1.31, "lower_mark_eV": -3.5, "upper_mark_eV": -0.2}}, "states_at_the_fermi_level_per_eV_per_atom": 0.63, "mean_states_per_eV_per_atom_in_ranges_from_the_fermi_level": {"−1.5 to 0 eV": 0.73, "−0.3 to 0 eV": 0.88, "0 to 0.3 eV": 0.58, "0 to 1.5 eV": 0.61}, "shares_at_the_fermi_level_percent": {"Ca 3d": 39, "Al 3p": 38, "Ga 4p": 13, "the rest": 10}, "states_at_the_fermi_level_per_eV_per_atom_of_its_element": {"Ca 3d": 0.39, "Ga 4s": 0.01, "Ga 4p": 0.65, "Al 3p": 0.96}}, "ground_state": {"method": "r²SCAN", "program": "our DFT code", "energy_above_hull_meV_per_atom": 46, "magnetic_order": "ferromagnetic", "kind_of_order_is_decided_in_this_method": false}, "notes_on_the_results": {"notes": ["Within 1.5 eV of the Fermi level the density of states, per eV and atom and averaged over about 0.1 eV, is highest (1.09) at −0.35 eV. It stays above half of that from −1.18 to +0.62 eV. Within 1.5 eV of the Fermi level it is lowest (0.35) at +0.95 eV.", "The remaining notes are on the crystal's structure and ground state.", "The magnetic order is undecided, since no order with opposed spins was tried. DFT often gives a metal weak moments that the real one lacks, so this one's may not be real."]}, "run_times": {"this_property": ["Our DFT code, r²SCAN single point with density of states, 8 runs (16 atoms, 10×10×10 k-mesh for the density of states, spin-polarised): from 81 s (5×5×5 k-mesh) to 3.3 min (8×8×8 k-mesh) on 16 vCPUs (AMD EPYC), summing to 17 min.", "Of these, the runs added for the analysis of the shells (methods run: r²SCAN) used 2.3 vCPU-hours.", "Of these, the runs added for the analysis of the Fermi level (methods run: r²SCAN) used 2.3 vCPU-hours.", "A calculation may also rest on runs that weren't added for it."]}}